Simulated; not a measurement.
{"formula": "Sr2ScTaO6", "space_group": "P2_1/c", "property": "refractive index and optical absorption", "method": {"name": "r²SCAN by independent particles, moved to HSE06's gap, without excitons, local fields, phonons or spin–orbit coupling", "program": "dft", "known_error": "In our tests on 54 crystals with direct gaps over 1.2 eV, it missed the refractive index measured below the gap by 3% on average, while Abbe numbers were about a quarter too high, and absorption near the edge was often only half the measured."}, "notes": ["The onsets share the error of HSE06's gap. In our tests on 35 oxides of early transition metals to which it gave over 4 eV, HSE06's gap was always wider than the measured one, mostly an edge of absorption, by 1.0 eV on average.", "The remaining notes are on the crystal's structure and ground state.", "In a wide-gap oxide of Ti, V, Nb, Ta, Mo or W, the gap in r²SCAN is typically 0 to 15% below the measured edge of absorption, by our tests."], "caution": "Some of these results are doubtful; see the notes after them.", "structure": {"cell": {"a": 5.703, "b": 5.704, "c": 9.862, "beta": 125.28}, "sites": [["Sr", "4e", 0.2539, 0.0201, 0.7499], ["Sc", "2a", 0, 0, 0], ["Ta", "2d", 0.5, 0, 0.5], ["O", "4e", 0.197, 0.0098, 0.2569], ["O", "4e", 0.2619, 0.7173, 0.0309], ["O", "4e", 0.3153, 0.2299, 0.0316]], "relaxed_in": "r²SCAN", "starting_structure": "a calculated one from the Materials Project"}, "values": {"refractive_index_at_long_wavelengths": 2.0, "electronic_permittivity": 4.0, "refractive_index_at_589_nm": 2.04, "birefringence_at_long_wavelengths": 0.009, "birefringence_at_589_nm": 0.01, "abbe_number": 36, "onset_of_direct_absorption_at_1_per_μm_eV": 5.3, "onset_above_band_gap_eV": 0.19, "onset_of_direct_absorption_at_10_per_μm_eV": 5.58, "direct_absorption_at_589_nm_per_μm": 0, "efficiency_of_an_ideal_solar_cell_0.5_μm_thick_by_direct_absorption_percent": 0.0}, "ground_state": {"method": "r²SCAN", "program": "dft", "energy_above_hull_meV_per_atom": 0, "magnetic_order": "none"}, "notes_on_the_results": {"notes": ["Every transition is moved up by 1.10 eV, which makes the least direct gap 5.15 eV, as in HSE06. The band gap in HSE06 is 5.12 eV, and without phonons nothing is absorbed between the two.", "The transition across r²SCAN's least direct gap, at Γ, is forbidden or nearly so: its Kane energy 2|p|²/m is under 0.01 eV. The first transition at that point whose mean Kane energy is 1 eV or more lies 0.16 eV higher.", "The polarisations' onsets lie close together: their spread, from where one reaches 1 per μm to where all do, is 0.02 eV.", "Up to 12 eV, the mean ε₂, smoothed, has peaks of 5.2 at 7.0 eV, 5.9 at 7.9 eV, 5.6 at 10.0 eV and 4.5 at 11.1 eV.", "Spin–orbit coupling, which is left out, narrows the least direct gap by 0.05 eV, and may move the onsets by as much."]}, "run_times": {"this_property": ["HSE06 single point with band energies (20 atoms, 24 k-points, bands at 6 k-points): 20 s on 16 vCPUs (AMD EPYC).", "r²SCAN single point with independent-particle optics, 2 runs (20 atoms, 72 k-points): 30 s (1 k-point for the optics, 74 empty bands) and 12 min (98 empty bands) on 4 vCPUs (AMD EPYC).", "Together these used 53 vCPU-minutes."]}}